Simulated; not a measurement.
{"formula": "La2MgSnO6", "space_group": "P2_1/c", "property": "orbital make-up of the electronic states", "method": {"name": "r²SCAN, with Löwdin's projections of the states", "program": "our DFT code", "known_error": "In our tests on 61 crystals, our DFT code and VASP agreed within 0.05 eV on a centre and 1 point on a share nine times in ten, but another choice of orbitals often changes a share by 10 to 60% of itself, and typically moves a centre by 0.1 eV, or by 0.3 for an early metal's d and 0.7 for a metal's p."}, "notes": ["Our DFT code projects the states on free atoms' orbitals, made orthogonal by Löwdin's method, and our own script averages over energy, so counts and shares are approximate.", "A shell's centre is the mean energy of the middle 80% of its filled states, over all its element's atoms, and its marks are the means around their 10% and 90% points. Its count includes its share of the bonds, so a formally empty shell has one too.", "What a shell has below the lowest energy that is counted, as in the 2s bands of N, O and F, is left out, so its count can be short.", "Energies are from the valence-band top, and states are counted down to −12 eV, or −17 for Sn 5s. A shell may have gaps between its marks, so its centre is a mean and needn't be a level. Weight in a distant band can pull a mark far out, and the centre too.", "The shares of the highest filled and the lowest empty state are means over any states that are degenerate with them. Those within 0.3 eV can differ, since a flatter band nearby can outweigh that state.", "The d shell of La is wide enough to take in part of the neighbours' states, so its weight in the filled states can be too high.", "The f shell of La is empty in the free atom, so its count is mixed in from other states, and its weight in the filled states depends much on the projection.", "r²SCAN puts the empty f levels of La too low, so their share of the lowest empty states can be too high.", "These states are calculated without spin–orbit coupling, which would split Sn 5p.", "The remaining notes are on the crystal's structure and ground state.", "The gap in r²SCAN is typically 20 to 30% too narrow, by our tests."], "caution": "Some of these results are doubtful; see the notes after them.", "structure": {"cell": {"a": 5.64, "b": 5.732, "c": 9.804, "beta": 124.98}, "sites": [["La", "4e", 0.2389, 0.0412, 0.7496], ["Mg", "2a", 0, 0, 0], ["Sn", "2d", 0.5, 0, 0.5], ["O", "4e", 0.1613, 0.2066, 0.4519], ["O", "4e", 0.245, 0.7097, 0.4507], ["O", "4e", 0.3426, 0.0268, 0.2516]], "relaxed_in": "r²SCAN", "starting_structure": "a calculated one from the Materials Project"}, "values": {"filled_shells": {"La 5d": {"electrons_per_atom": 1.2, "centre_eV": -2.13, "lower_mark_eV": -4.0, "upper_mark_eV": -0.8}, "La 4f": {"electrons_per_atom": 0.2, "centre_eV": -1.31, "lower_mark_eV": -3.3, "upper_mark_eV": -0.4}, "Sn 5s": {"electrons_per_atom": 0.6, "centre_eV": -5.98, "lower_mark_eV": -6.8, "upper_mark_eV": -4.9}, "Sn 5p": {"electrons_per_atom": 0.8, "centre_eV": -3.38, "lower_mark_eV": -4.1, "upper_mark_eV": -2.0}, "O 2p": {"electrons_per_atom": 5.0, "centre_eV": -1.6, "lower_mark_eV": -3.8, "upper_mark_eV": -0.4}}, "shares_within_0.3_eV_of_the_valence_band_top_percent": {"O 2p": 93, "La 5d": 2, "La 4f": 1, "the rest": 3}, "shares_within_0.3_eV_of_the_conduction_band_bottom_percent": {"Sn 5s": 21, "La 4f": 18, "O 2p": 15, "La 5d": 4, "the rest": 42}, "shares_of_the_highest_filled_state_percent": {"O 2p": 94, "La 5d": 1, "the rest": 4}, "shares_of_the_lowest_empty_state_percent": {"Sn 5s": 21, "O 2p": 16, "La 4f": 8, "La 5d": 1, "the rest": 54}}, "ground_state": {"method": "r²SCAN", "program": "our DFT code", "energy_above_hull_meV_per_atom": 0, "magnetic_order": "none"}, "notes_on_the_results": {"notes": ["The rest of the states lies in shells that aren't named, such as most elements' outer s, or in no orbital, as between the atoms. At the conduction-band bottom it is so large that the named shells are a poor description. Most metals' empty p shells aren't projected on, so their neighbours' counts and shares take in part of that weight.", "The remaining notes are on the crystal's structure and ground state.", "Learned potentials relaxed some other structures of this formula and put them higher, and DFT didn't calculate them, so one may still be lower."]}, "run_times": {"this_property": ["Our DFT code, r²SCAN single point with density of states (20 atoms, 75 k-points, 700-point k-mesh for the density of states): 37 s on 16 vCPUs (AMD EPYC)."]}}